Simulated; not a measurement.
{"formula": "V5CAs3", "space_group": "P6_3/mcm", "property": "plasma frequency and Fermi velocity", "method": {"name": "r²SCAN", "program": "The DFT code and BoltzTraP2 26.3.1", "known_error": "In our tests on 28 metals, its plasma frequencies missed the measured ones by 13% in the median and were mostly too high, most of all in the magnets Fe and FeSn, at 1.7 and 2.6 times the measured."}, "notes": ["BoltzTraP2 interpolated the bands from 303 irreducible k-points. The sums over the Fermi surface are at 300 K, without spin–orbit coupling. The plasma frequency is Drude's, unscreened. All electrons are taken to have one mean free path λ, which isn't calculated. Correlations that make electrons heavier are left out.", "These are the figures of the magnetic order that is given, and can change much with that order.", "The remaining notes are on the crystal's structure and ground state.", "r²SCAN can give a metal moments that are too large, or that the real one lacks, and can choose the wrong order."], "values": {"plasma_frequency_eV": 2.11, "rms_fermi_velocity_1e5_m_per_s": 1.96, "resistivity_times_mean_free_path_1e-16_ohm_m2": 23.7, "lowest_plasma_frequency_eV": 1.84, "highest_plasma_frequency_eV": 2.57, "resistivity_times_mean_free_path_along_best_axis_1e-16_ohm_m2": 17.7, "resistivity_times_mean_free_path_along_worst_axis_1e-16_ohm_m2": 28.6}, "structure": {"cell": {"a": 7.119, "c": 5.237}, "sites": [["V", "4d", "1/3", "2/3", 0], ["V", "6g", 0.2235, 0, 0.25], ["C", "2b", 0, 0, 0], ["As", "6g", 0.5975, 0, 0.25]], "relaxed_in": "r²SCAN", "starting_structure": "a calculated one from the Materials Project"}, "ground_state": {"method": "r²SCAN", "program": "dft", "energy_above_hull_meV_per_atom": 134, "magnetic_order": "antiferromagnetic"}, "notes_on_the_results": {"notes": ["The plasma frequency is 1.84 eV in the ab plane and 2.57 along c, with a root mean square of 2.11.", "The resistivity times λ is 28.6 × 10⁻¹⁶ Ω m² in the ab plane and 17.7 along c, with a harmonic mean of 23.7."]}, "run_times": {"this_property": ["r²SCAN single point with band energies, 5 runs (18 atoms, 480 k-points, spin-polarised): from 68 s (bands at 119 k-points) to 2.4 min (bands at 320 k-points) on 16 vCPUs (AMD EPYC), summing to 9.2 min.", "BoltzTraP2, band interpolation and Boltzmann transport, 3 runs (18 atoms): from 6 s (18 bands, 53 irreducible k-points) to 9 s (20 bands, 303 irreducible k-points) on 4 vCPUs (AMD EPYC), summing to 21 s.", "Together these used 2.5 vCPU-hours."]}}